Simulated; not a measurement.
{"formula": "MgMo2O4", "space_group": "Fd-3m", "property": "infrared spectrum", "method": {"name": "PBEsol+U (U = 4.38 eV on Mo), from the harmonic vibrations at Γ and the Born charges", "program": "dft", "known_error": "In our tests of r²SCAN on 200 measured infrared and Raman lines of 41 crystals, half of the frequencies were within 1.6% and nine in ten within 7%, soft ones worst, but no intensity was compared with a measurement; none of those tests was in PBEsol+U."}, "notes": ["By symmetry, the optical modes are A1g + Eg + 3T2g, seen in Raman spectra alone; 4T1u, seen in infrared spectra alone; and 2A2u + 2Eu + T1g + 2T2u, seen in neither.", "The magnetic order has less symmetry than the atoms, and the modes are averaged over its domains, so any splitting that it causes is left out.", "The lines are at their harmonic, transverse frequencies. Stability away from Γ wasn't calculated. Only some are described one by one, mostly the strongest. Intensities are areas, averaged over directions and for a mole of the formula as it's written. A relative one has the largest as 100, and is null where symmetry forbids the line. Only the main shares of the kinetic energy are given. A line with no motion named may still stretch bonds.", "The remaining notes are on the crystal's structure and ground state.", "The gap in r²SCAN+U may be too narrow, but a U on Mo or W can also open a gap in a crystal that is really a metal.", "r²SCAN+U can choose the wrong magnetic order, or give one to a crystal that really has none."], "caution": "The crystal's structure or ground state is in some doubt; see the notes after the results.", "values": {"infrared_active_lines": 4, "strongest_line_cm-1": 435, "its_intensity_km_per_mol": 2912, "total_intensity_km_per_mol": 4269, "highest_polar_longitudinal_frequency_cm-1": 653, "lines": [{"frequency_cm-1": 148, "symmetry": "T2u", "relative_intensity": null, "raman_active": false, "kinetic_energy": "Mo 85%"}, {"frequency_cm-1": 345, "symmetry": "T1u", "relative_intensity": 6, "raman_active": false, "kinetic_energy": "Mg 69%, Mo 30%"}, {"frequency_cm-1": 435, "symmetry": "T1u", "relative_intensity": 100, "raman_active": false, "kinetic_energy": "O 78%, Mo 22%"}, {"frequency_cm-1": 560, "symmetry": "T1u", "relative_intensity": 39, "raman_active": false, "kinetic_energy": "O 83%", "motion": "stretches Mg–O"}, {"frequency_cm-1": 603, "symmetry": "A1g", "relative_intensity": null, "raman_active": true, "kinetic_energy": "O 100%", "motion": "stretches Mg–O"}], "all_absorbing_lines_cm-1": [177, 345, 435, 560], "their_relative_intensities": [1, 6, 100, 39]}, "structure": {"origin_choice": 2, "cell": {"a": 8.783}, "sites": [["Mg", "8a", 0.125, 0.125, 0.125], ["Mo", "16d", 0.5, 0.5, 0.5], ["O", "32e", 0.2558, 0.2558, 0.2558]], "relaxed_in": "r²SCAN+U (U = 2.7 eV on Mo)", "starting_structure": "a calculated one from the Materials Project"}, "ground_state": {"method": "r²SCAN+U", "program": "dft", "energy_above_hull_meV_per_atom": 0, "magnetic_order": "antiferromagnetic"}, "notes_on_the_results": {"notes": ["Perturbation theory here doesn't take r²SCAN+U with spin, so the crystal was relaxed again in PBEsol+U, with a U of 4.38 eV on Mo. These results are for that crystal, and the structure that is given is the one from which it began. The new cell is 0.4% smaller, and its gap on the k-mesh is 2.77 eV.", "The Born charges, as means over directions and each element's atoms, are 2.26 for Mg, 2.96 for Mo and −2.04 for O. A flat surface's strongest phonon polariton, at which the permittivity is −1, lies at 631 cm⁻¹.", "The remaining notes are on the crystal's structure and ground state.", "In its magnetic order, a distortion strains the crystal by up to 0.9% and shifts atoms by up to 0.04 Å, which is averaged out in the structure that is given.", "A U works against bonds between atoms of Mo or W, and favours moments in their place: in our tests with r²SCAN, it removed the pairs of MoO₂'s measured structure, and took the real La₂Mo₂O₇ from 9 to 67 meV per atom above the hull. Here such atoms have moments and lie near enough to bond, so those moments, the structure and any gap may be false, and the crystal may seem more stable than it is."]}, "run_times": {"this_property": ["PBEsol+U single point, 2 runs (28 atoms, spin-polarised): 21 s (36 k-points) and 2.2 min (108 k-points) on 4 vCPUs.", "PBEsol+U relaxation (28 atoms, 36 k-points, spin-polarised, 5 steps): 39 s on 16 vCPUs (Intel Xeon).", "PBEsol+U single point with band energies, 2 runs (28 atoms, 108 k-points, spin-polarised): 22 s (bands at 12 k-points) and 29 s (bands at 42 k-points) on 16 vCPUs (AMD EPYC).", "PBEsol+U DFPT Γ-point phonons, permittivity and Born charges with their ground state (28 atoms, 75 k-points, 144-point k-mesh for the field's response in a reduced basis, spin-polarised): 16 min on 16 vCPUs (AMD EPYC).", "Together these used 4.7 vCPU-hours."]}}